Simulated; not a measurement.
{"formula": "Pd5Cu2Te", "space_group": "I4/mmm", "property": "optical response and colour of a metal", "method": {"name": "r²SCAN", "program": "dft", "known_error": "In our tests on 21 metals, its reflectance near 633 nm missed the measured one by 4 percentage points in the median, but by 19 to 28 in copper, TiN and AuAl₂, and in an earlier test by 38 in VN."}, "notes": ["The spectrum is that of independent particles, without local fields or spin–orbit coupling. The free electrons' damping isn't calculated, but taken as 0.1 eV. The transitions between bands are smeared by 0.1 eV, and their lifetimes, which would smooth peaks and dips, are left out.", "A reflectance is a flat surface's at normal incidence, and the colour is that of its mirror reflection in daylight. They and ε are means over polarisations. The film is free-standing and has that mean ε, and the sunlight is AM1.5G. The sphere is far smaller than the wavelength, and a value for a range is a mean over photon energy.", "r²SCAN puts the filled d bands of Cu too high, so any transitions from them begin too low, in a true metal by some tenths of an eV.", "The lowest plasmon is taken as the first energy at which ε₁ rises through zero with an ε₂ under 2, or under 5 if that zero is sharp."], "values": {"unscreened_plasma_energy_of_free_electrons_eV": 2.77, "least_unscreened_plasma_energy_over_polarisations_eV": 2.7, "polarisation_of_plasmon_and_onset": "none, as they are those of the mean ε", "lowest_plasmon_eV": null, "interband_onset_eV": null, "reflectance_percent": {"450 nm": 54, "550 nm": 58, "633 nm": 62, "650 nm": 64}, "permittivity_at_633_nm": {"ε1": -7.8, "ε2": 18}, "interband_ε2": {"0.5 eV": 94, "0.75 eV": 73, "1 eV": 49, "1.25 eV": 43, "1.5 eV": 30, "2 eV": 18, "3 eV": 12, "5 eV": 6.1}, "plasmonic_quality_−ε1/ε2_at_633_nm": 0.43, "colour_CIELAB": {"L*": 81, "a*": 1, "b*": 4, "C*": 4}, "sunlight_absorbed_by_an_opaque_piece_percent": 36, "daylight_through_a_10_nm_film_percent": 25, "width_of_hyperbolic_range_eV": 0.0, "absorption_of_a_small_sphere_in_water_um2_per_um3": {"400 to 700 nm": 18, "700 to 1350 nm": 4.0}, "mean_interband_ε2_from_800_to_2500_nm": 55}, "structure": {"cell": {"a": 5.708, "c": 7.349}, "sites": [["Pd", "2a", 0, 0, 0], ["Pd", "8f", 0.25, 0.25, 0.25], ["Cu", "4c", 0, 0.5, 0], ["Te", "2b", 0, 0, 0.5]], "relaxed_in": "r²SCAN", "starting_structure": "a calculated one from the Alexandria database"}, "ground_state": {"method": "r²SCAN", "program": "dft", "energy_above_hull_meV_per_atom": 57, "magnetic_order": "none"}, "notes_on_the_results": {"notes": ["The free electrons' plasma energy is 2.77 eV (2.7 across c and 2.9 along c). The mean ε₁ first rises through zero at 6.17 eV, but with an ε₂ of 4.8 that is too damped to count as a plasmon. With such a loss a zero counts only if its width is under a fifth of its energy, and this one's width is more than that energy. The mean ε has no plasmon up to 24 eV.", "The mean ε₂ of the transitions between bands is already over 1 at 0.3 eV, the lowest energy that is looked at, so no onset is given.", "At 633 nm, depending on the polarisation, it reflects 59% across c and 68% along c, a contrast of 8 points by the unrounded values.", "The absorption of a small sphere of it in water has no strong, clear peak between 0.5 and 5 eV, but rises to 74 μm² per μm³ by 5 eV. The sphere's plasmon needs ε₁ near −3.5 and a small ε₂.", "From 7.43 eV to 7.80 eV, ε₁ is negative for one polarisation and positive for another, and that is the widest of several such stretches. But to count as hyperbolic it has to be larger in size than ε₂ in both, and no such range is 0.05 eV wide. Within that stretch it comes nearest at 7.64 eV, where ε is 0.12 + 3.9i across c and −0.31 + 3.9i along c."]}, "run_times": {"this_property": ["r²SCAN single point with independent-particle optics (8 atoms, 8×8×8 k-mesh, 135 bands, k·p interpolation between the k-points): 2.5 min on 4 vCPUs (AMD EPYC)."]}}